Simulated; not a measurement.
{"formula": "Cu3AuGe", "space_group": "Cmcm", "property": "band gap", "method": {"name": "HSE06, without phonons or spin–orbit coupling", "program": "dft", "known_error": "In our tests HSE06 closed several narrow gaps, of up to 0.3 eV, and an optical one of 0.75 eV. A zero can also be false where the real crystal has a lower symmetry."}, "structure": {"cell": {"a": 3.899, "b": 13.075, "c": 5.408}, "sites": [["Cu", "4c", 0, 0.2024, 0.25], ["Cu", "8f", 0, 0.3817, 0.5028], ["Au", "4c", 0, 0.0064, 0.25], ["Ge", "4c", 0, 0.8082, 0.25]], "relaxed_in": "r²SCAN", "starting_structure": "a calculated one from the Alexandria database"}, "values": {"band_gap_eV": 0.0, "band_gap_with_spin_orbit_eV": null}, "ground_state": {"method": "r²SCAN", "program": "dft", "energy_above_hull_meV_per_atom": 89, "band_gap_eV": 0.0, "band_gap_with_spin_orbit_eV": 0.0, "magnetic_order": "none"}, "notes_on_the_results": {"notes": ["HSE06 with spin–orbit coupling wasn't run, since so plain a metal would have no gap with it either."]}, "run_times": {"this_property": ["HSE06 single point with band energies (10 atoms, 135 k-points, bands at 12 k-points): 26 s on 16 vCPUs (AMD EPYC)."]}}